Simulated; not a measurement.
{"formula": "SrO2", "space_group": "Pnma", "property": "point defect", "of": {"defect": "S on O's site", "site": ["O", "4c", 0.3798, 0.25, 0.9135]}, "method": {"name": "r²SCAN supercell at one k-point, searched from several starting structures in PBEsol, corrected for its size, and set against HSE06's band edges", "program": "VASP 6.6.1, with our DFT code for the band edges and the permittivity, and pydefect 0.10.1 for the correction", "known_error": "This sort of defect wasn't checked systematically, but donors' levels deeper than 0.1 eV were 0.4 eV from measured ones on average, and anion vacancies' 0.6 eV; formation energies were 0.5 eV off for Schottky and Frenkel pairs, nearly all in halides, and a like calculation of neutral oxygen vacancies was 0.8 eV off."}, "notes": ["An electron that might trap itself beside it wasn't sought. Only the nearest neighbours are listed, so longer bonds may be left out.", "The remaining notes are on the crystal's structure and ground state.", "The crystal's structure is within 0.1 Å of space group Immm.", "The gap in r²SCAN is typically 20 to 30% too narrow, by our tests."], "caution": "Some of these results are doubtful; see the notes after them.", "values": {"stable_charges": null, "transition_levels": null, "formation_energy_with_fermi_level_at_valence_band_top_eV": null, "formation_energy_with_fermi_level_in_mid_gap_eV": null}, "structure": {"cell": {"a": 8.462, "b": 4.896, "c": 4.402}, "sites": [["Sr", "4c", 0.125, 0.25, 0.2427], ["O", "4c", 0.3705, 0.25, 0.574], ["O", "4c", 0.3798, 0.25, 0.9135]], "relaxed_in": "r²SCAN", "starting_structure": "a calculated one from the Materials Project"}, "ground_state": {"method": "r²SCAN", "program": "our DFT code", "energy_above_hull_meV_per_atom": 23, "magnetic_order": "none"}, "notes_on_the_results": {"notes": ["Charges from +2 to −4 were calculated, in a supercell of 48 atoms whose images lie 9.8 Å apart. There, at one mean-value k-point, away from Γ, VASP relaxed 25 defect structures with PBEsol, and then, with r²SCAN, the best at each charge that the defect held. A relaxation stops, often at its first step in the second functional, once it is predicted to gain under 4 meV more in the first or 8 meV in the second, and that gain is counted. One that runs out of steps may have up to 50 meV left. The size correction (after Kumagai and Oba) uses a static permittivity of 7.8 to 10.2 by axis. Of two sites it is on the one that is lowest at a charge of 0, by 0.00 eV in PBEsol. Its other charges were started only there, and on another site its levels may differ.", "The band edges are HSE06's, by our DFT code, 4.3 eV apart. Aligned by the mean electrostatic potential, HSE06's valence-band top lies 0.86 eV below r²SCAN's, and its conduction-band bottom 0.69 eV above r²SCAN's, whose gap is 2.70 eV with the supercell's settings. Unless it is said below, a deep level stays put while those edges move, so its depth changes by that edge's shift.", "The defect's levels aren't settled, since at a charge of −2 and −4 the whole cell rearranged. Started from the same rearrangement, the perfect supercell gains nothing that matters in PBEsol, so the rearrangement is the defect's own, and reaches too far for this cell.", "The study goes on without counting those runs of the defect, so none of the numbers below is settled. That leaves no calculated state at a charge of −2 and −4, though one there may be stable. It may lie far lower, so any formation energy below may be far too high, and any charge beyond those that were calculated is a guess. As the Fermi level rises through the gap, the defect's charge goes from +2 to +1, then 0, then −1, then −3. (+2/+1) isn't settled: it comes out 0.03 eV above the valence-band top and 4.23 eV below the conduction-band bottom, but would move towards the trapped hole's level by as much as that one is too deep. The crossing (+2/0) doesn't depend on that, and lies 0.84 eV above the valence-band top. (+1/0) lies 1.65 eV above the valence-band top and 2.60 eV below the conduction-band bottom: its hole traps itself on and around one S (one with 2 O neighbours). That comes from the closed shell's own orbital, counted from the band edge, which avoids the self-interaction that spreads such a carrier. This level moves with that edge, so HSE06's shift is no part of its depth. (0/−1) lies 2.44 eV above the valence-band top and 1.82 eV below the conduction-band bottom. (−1/−3) isn't settled: at a charge of −2, a state that holds its hole may be missing. Whatever that state's energy, the charges −1 and −3 cross 2.52 eV above the valence-band top and 1.74 eV below the conduction-band bottom. The charge of −1 may not be stable at all, since the state at a charge of −2 may lie lower.", "At a charge of 0, it has 2 O at 1.59 Å, where O had 1 O at 1.50 Å, and lies 0.9 Å off the site, and one O atom has moved 1.9 Å towards the defect's site. At a charge of −1, with one unpaired electron and 94% of the atoms' spin on two O, it has 2 O at 1.59 Å, where O had 1 O at 1.50 Å, and lies 0.9 Å off the site, and one O atom has moved 2.0 Å towards the defect's site. At a charge of +2, it has 2 O at 1.50 Å, where O had 1 O at 1.50 Å, and lies 1.0 Å off the site, and one O atom has moved 1.7 Å towards the defect's site. At a charge of −3, with one unpaired electron and 84% of the atoms' spin on two O and one S, it has 2 O at 1.79 to 1.86 Å, where O had 1 O at 1.50 Å, and 3 O atoms have moved 0.8 to 1.1 Å off their sites. At a charge of +1 the defect has the trapped hole. 42% of its orbital is on one S, with 37% in all on two O nearby. The S's 2 bonds to O, of 1.59 Å, shorten by 0.06 Å.", "Formation energy, not settled: 7.81 eV with the Fermi level in mid-gap (6.13 eV at the valence-band top and 2.52 eV at the conduction-band bottom), with chemical potentials, counted from the elements at 0 K, of −7.76 eV for S and −0.27 eV for O, in equilibrium with solid SrO from the Materials Project and solid SrSO₄ from the Materials Project. By these energies the crystal can't form from O₂ at 1000 K and 1 bar (−1.10 eV for O), so the growth that needs the least of that gas is taken, whether or not it is the best.", "At a charge of −1 the defect can capture a hole from the valence-band top, which frees 2.44 eV. Its luminescence isn't settled, since its levels aren't, so these numbers are only for information. The atoms then move, by 4.9 amu^½ Å in mass-weighted distance, and give 1.98 eV to phonons, so the emission peaks at 0.46 eV. Of that relaxation, 0.39 eV is the correction for the cell's size, mostly for the ions' polarisation beyond it. The motion and its forces are only those within the cell. By the forces that set off that motion, the phonons' mean energy is 20 meV, and so the Huang–Rhys factor is 97. That makes the band 0.47 eV wide at half its height in the cold, and 0.77 eV at 300 K. The two states' parabolas cross 0.03 eV up, which is the classical barrier to capture without light. Any error in HSE06's gap passes into these energies.", "At a charge of −2, −3 and −4 at least one starting structure didn't settle, or rearranged the whole cell, and is left out.", "These further numbers aren't settled. States at a charge of −2 and −4 aren't counted, since the whole cell rearranged. If they are counted, then by r²SCAN's own states, at +2, +1, 0, −1, −2, −3 and −4, without the trapped one, (0/−2) lies 1.79 eV above the valence-band top, (−2/−4) lies 1.20 eV below the conduction-band bottom and the metastable (−2/−3) lies 0.35 eV below the conduction-band bottom. The formation energy in mid-gap is then 7.13 eV, under the conditions of growth that favour the defect most.", "The remaining notes are on the crystal's structure and ground state.", "The crystal's relaxation moved far from the starting structure.", "The crystal lies 23 meV per atom above another structure of this formula, one from OQMD in space group C2/c.", "Another structure of this formula, a measured one (COD 1010114) in space group I4/mmm, lies 13 meV per atom below the crystal."]}, "run_times": {"this_property": ["Our DFT code, r²SCAN single point, 2 runs (12 atoms): 8 s (48 k-points) and 10 s (216 k-points) on 4 vCPUs (AMD EPYC).", "Our DFT code, HSE06 single point with band energies (12 atoms, 75 k-points, bands at 3 k-points): 46 s on 16 vCPUs (AMD EPYC).", "Our DFT code, r²SCAN single point with band energies (12 atoms, 108 k-points, bands at 4 k-points): 9 s on 4 vCPUs (AMD EPYC).", "Our DFT code, r²SCAN DFPT Γ-point phonons, permittivity and Born charges with their ground state (12 atoms, 72 k-points, further k-points of its own for the field's response): 20 s on 16 vCPUs (AMD EPYC).", "pydefect, finite-size charge corrections, 45 runs: 2 to 3 s each on 4 vCPUs, summing to 97 s.", "Its runs, timed or not, include those on the perfect crystal, and any on an element, but not those behind its hull of competing phases."]}}